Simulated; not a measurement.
{"property": "binding of a point defect to a dislocation", "host": "SiC", "host_structure": "zinc-blende", "dislocation": "30° Shockley partial", "burgers_vector": "1/6⟨112⟩, 1.78 Å long", "line": "⟨110⟩", "glide_plane": "{111}", "core": "Si core", "form": "glide set, with its core atoms paired along the line", "defect": "P in place of Si", "series": ["Substitutes for Si, and its vacancy, at the 30° Shockley partial (Si core) in 3C-SiC, by defect", "P in place of Si at the dislocations of 3C-SiC, by dislocation"], "definition": "The defect's energy in the perfect crystal less that at its best place found at the core, each over the same cell without it, so that a positive value means attraction. The defect is defined by the atoms added and removed, and may take any shape. The main value has the Fermi level at the middle of each method's own gap, and on each side the charge that HSE06 makes stable there, among those found. The cores' own bands keep their filling.", "cell": "A periodic cell of 576 atoms, 12.3 Å long along the line, has two straight dislocations of opposite sign, joined by a ribbon of intrinsic stacking fault. Each lies 15 Å from the nearest other, and the cell was strained to cancel its mean stress, except along the line. The two cores are chemically unlike. One dislocation takes the defect.", "method": "Plane-wave PAW DFT in our DFT code, at 0 K, with no vibrations or spin–orbit coupling. Every run has a cutoff of 330 eV (the middle of its fade, and below the program's default for many elements) and Gaussian smearing of 0.01 eV. r²SCAN relaxed the structures, at its own lattice. The values in HSE06 and a dielectric-dependent r²SCAN hybrid (15.3% exact exchange, which is 1/ε∞ in r²SCAN) are single points on those. Each supercell's energy follows our DFT code's search for lower electronic states, magnetic ones included. The reference is a perfect supercell of 576 atoms with the same length along the line. Forces are under 0.02 eV/Å, at the k-point (¼, ¼, ¼). Charged cells have Kumagai and Oba's correction, with r²SCAN's static permittivity (a mean of 9.8), and the two cells are aligned by the potential at the atoms farthest from the cores. A charge counts only where our own test finds its carriers bound to the defect, and not spread through the cell or along a core. A carrier that only a hybrid's own relaxation would trap is missed.", "search": "At the core the learned potential PET-MAD made 62 relaxations, from unlike sites and from random leaps. At each charge of the main search another learned potential relaxed 41 starts. DFT relaxed 9 structures: the lowest of those and some sites picked for their strain or bonding, and at other charges its own lowest and some with a bond opened. The perfect crystal was searched likewise, with 3 in DFT.", "known_errors": "This kind of calculation missed its small check against measurements. In Si, r²SCAN binds neutral O 44% and neutral B 90% more strongly than measured, and neutral Au 53% more weakly, though measurements average over sites. A weaker check of sites, mostly against images of nitride alloys, passed with 9 of 10: in eight cases in GaN, AlN and diamond (four from one experiment) r²SCAN puts the solute on the observed side of the core, as its size alone would, and in GaN it picks the dislocation that gathers more Al, but not the one that gathers more Mg. Binding energies in other hosts, and the charge levels, are unchecked. In 15 repeats, a cell with 1.8 times the atoms changed r²SCAN's binding by 0.025 eV (3%) on average, and by up to 0.08 eV (20%) for a charged dopant in GaAs. In 5, a longer line changed it by 0.016 eV (1%) on average. In 29 random cases, two searches from different seeds, one twice as wide and neither with exchanges of atoms, gave main values within 0.05 eV in 25. For a vacancy and an interstitial in SiC they differed by 0.6 and 0.7 eV (19 and 66%). In 6 cases the energy at some charge differed by over 0.1 eV, so the other charges and the levels are less sure. On 67 bindings in 14 semiconductors, r²SCAN in VASP differed by 0.024 eV (2%) on average, and at most by 0.18 eV (43%), for Cu in InP. That leaves out five in which VASP ended in another spin state, and those in which it gave no value. In 58 tests of r²SCAN, PBEsol and RPBE on small cells, these settings gave forces within 0.5% of those at 600 eV with the default cores.", "charge": {"at_the_core": 1, "in_the_perfect_crystal": 1}, "binding_energy_eV": {"r²SCAN": 0.75, "HSE06": 0.72, "dielectric-dependent r²SCAN hybrid": 0.77}, "agreement": "All find attraction. They span 0.05 eV, or 7% of their mean size.", "by_charge": {"+1": {"r²SCAN at the core": "3 C + 1 Si at 1.79–2.36 Å, 0.0 μB", "r²SCAN in the perfect crystal": "4 C at 1.82 Å, 0.0 μB", "binding_eV": {"r²SCAN": 0.75, "HSE06": 0.72}}, "0": {"r²SCAN at the core": "leaves electrons in a band", "r²SCAN in the perfect crystal": "leaves electrons in a band"}, "−1": {"r²SCAN at the core": "leaves electrons in a band", "r²SCAN in the perfect crystal": "leaves electrons in a band"}}, "charge_levels": {"about": "Transitions between the charges that count, in eV above the perfect crystal's valence edge, so with no shallow, hydrogen-like ones. HSE06 has only the charges that r²SCAN makes stable, or nearly so, in or near its gap, at the core or in the crystal. The core's are given only within the window in which the clean core stays neutral, as judged by the clean array's bands and by opening a bond to trap two carriers.", "r²SCAN": {"crystal's_gap": 1.72, "in_the_perfect_crystal": "none found", "window": [0.49, 1.72], "at_the_core": "none found", "binding_eV_with_the_Fermi_level_at_the_window's_ends": [0.75, 0.75]}, "HSE06": {"crystal's_gap": 2.23, "in_the_perfect_crystal": "none found", "window": [0.77, 2.23], "at_the_core": "none found", "binding_eV_with_the_Fermi_level_at_the_window's_ends": [0.72, 0.72]}}, "by_place": {"about": "r²SCAN's binding at each unlike place that it relaxed, with the charge +1 there and in the perfect crystal.", "columns": ["x from the core's middle (Å)", "y", "the clean site's volume (% over the crystal's)", "nearest atoms", "binding (eV)"], "rows": [[0.1, 0.6, 11.9, "3 C + 1 Si at 1.79–2.36 Å", 0.75], [0.1, 0.6, 11.1, "3 C + 1 Si at 1.79–2.36 Å", 0.75], [-0.8, 3.0, -2.8, "4 C at 1.77–1.81 Å", 0.26], [-0.8, 3.0, -4.6, "4 C at 1.79–1.82 Å", 0.22], [-7.9, 7.9, 0.1, "4 C at 1.82–1.83 Å", -0.02, "between the dislocations"]]}, "structures_in_r²SCAN": {"about": "Of the main states. Atoms are given in Å from the guest, with z along the line, and at the core y normal to {111}. The crystal's nearest neighbours are 1.89 Å apart. A Löwdin charge depends on its basis, and suits only a comparison of the two places.", "clean_core": {"period_ang": 6.16, "in_6.16_ang_of_line": {"rings_of_3_4_5_or_7_atoms": {"5": 3}, "atoms_without_their_four_usual_neighbours": {"Si bonded to 3 C and 1 Si": 2}}, "shortest_and_longest_bonds_ang": {"Si–C": [1.84, 2.0], "Si–Si": [2.37, 2.37]}, "least_and_greatest_bond_angle_deg": [91, 124]}, "at_the_core": {"ang_from_the_core's_middle": 0.6, "side": "the extra half-plane's (compressed)", "clean_site's_Voronoi_volume_percent_over_the_crystal's": 11.9, "clean_site's_neighbours": {"C": 3, "Si": 1}, "electron's_potential_energy_at_the_clean_site_over_the_far_atoms'_eV": 0.42, "nearest_atoms": "3 C + 1 Si at 1.79–2.36 Å", "ang_off_its_site": 0.04, "host_atoms_that_moved_over_0.3_bonds": 0, "Lowdin_charge_e": 0.93, "moment_added_to_the_cell_muB": 0.0, "charge_correction_eV": 0.09, "atoms": ["P 0.00 0.00 0.00", "C -1.59 -0.80 -0.13", "C 0.01 1.76 -0.36", "C 1.51 -0.80 -0.64", "Si 0.05 -0.01 2.36", "Si 2.58 -0.20 0.89", "Si -0.87 2.42 1.21", "Si -2.53 -0.19 1.42", "Si 1.80 2.35 -0.49", "Si -2.48 -0.18 -1.70", "Si -1.39 -2.70 0.17", "C 1.67 -0.85 2.41", "Si -0.85 2.36 -1.91", "Si 1.40 -2.72 -0.97", "C 0.04 1.79 2.70", "C 2.65 1.69 1.02", "Si 2.50 -0.19 -2.19", "C -2.58 1.70 1.31"]}, "in_the_perfect_crystal": {"nearest_atoms": "4 C at 1.82 Å", "ang_off_its_site": 0.0, "host_atoms_that_moved_over_0.3_bonds": 0, "Lowdin_charge_e": 1.29, "moment_added_to_the_cell_muB": 0.0, "charge_correction_eV": 0.09, "atoms": ["P 0.00 0.00 0.00", "C -1.72 -0.61 0.00", "C 0.00 1.82 0.00", "C 0.86 -0.61 -1.49", "C 0.86 -0.61 1.49", "Si -2.67 0.01 1.56", "Si -2.67 0.01 -1.56", "Si -0.90 2.51 -1.56", "Si -0.90 2.51 1.56", "Si 2.68 0.01 -1.53", "Si 0.88 -2.53 -1.53", "Si 0.88 -2.53 1.53", "Si -1.77 -2.53 0.00", "Si 2.68 0.01 1.53", "Si 1.80 2.51 0.00", "Si -0.02 0.01 -3.09", "Si -0.02 0.01 3.09"]}}, "run_times": ["r²SCAN relaxation of the host alone in the dipole's cell, with a search for lower electronic states, in our DFT code (576 atoms): 290 s on 16 vCPUs (AMD EPYC).", "a search of a defect's sites and shapes, with the learned potential PET-MAD, 2 runs (576 atoms): 201 to 328 s each on 16 vCPUs (AMD EPYC, Intel Xeon).", "r²SCAN relaxation of the defect in the dipole's cell, with a search for lower electronic states, in our DFT code, 9 runs (576 atoms): 18 to 36 s each on one H100.", "relaxations with a learned potential, and not DFT, 6 runs (576 atoms): 5 to 8 s each on one shared H100.", "HSE06 single point of the defect in the dipole's cell, with a search for lower electronic states, in our DFT code (576 atoms): 36 s on one H100.", "HSE06 single point of the host alone in the dipole's cell, with a search for lower electronic states, in our DFT code (576 atoms): 27 s on one H200.", "r²SCAN relaxation of carriers that the clean core traps, in the dipole's cell, with a search for lower electronic states, in our DFT code, 2 runs (576 atoms): 298 to 303 s each on 16 vCPUs (AMD EPYC).", "HSE06 single point of carriers that the clean core traps, in the dipole's cell, with a search for lower electronic states, in our DFT code (576 atoms): 28 s on one H200.", "dielectric-dependent r²SCAN hybrid single point of the defect in the dipole's cell, with a search for lower electronic states, in our DFT code (576 atoms): 43 s on one H100.", "dielectric-dependent r²SCAN hybrid single point of the host alone in the dipole's cell, with a search for lower electronic states, in our DFT code (576 atoms): 38 s on one H200.", "r²SCAN relaxation of the host alone in the perfect supercell, with a search for lower electronic states, in our DFT code (576 atoms): 245 s on 16 vCPUs (AMD EPYC).", "r²SCAN relaxation of the defect in the perfect supercell, with a search for lower electronic states, in our DFT code, 3 runs (576 atoms): 17 to 35 s each on one H100.", "HSE06 single point of the defect in the perfect supercell, with a search for lower electronic states, in our DFT code (576 atoms): 29 s on one H100.", "HSE06 single point of the host alone in the perfect supercell, with a search for lower electronic states, in our DFT code (576 atoms): 29 s on one H200.", "dielectric-dependent r²SCAN hybrid single point of the defect in the perfect supercell, with a search for lower electronic states, in our DFT code (576 atoms): 39 s on one H100.", "dielectric-dependent r²SCAN hybrid single point of the host alone in the perfect supercell, with a search for lower electronic states, in our DFT code (576 atoms): 36 s on one H200."]}